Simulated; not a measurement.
{"formula": "CePdZn", "space_group": "Pnma", "property": "a calculation that gave no result", "of": {"calculation": "magnetocrystalline anisotropy", "settings": {"functional": "r2SCAN", "self-consistent": false}}, "method": {"name": "magnetocrystalline anisotropy, for the crystal as relaxed in r²SCAN", "program": "dft"}, "notes": ["The remaining notes are on the crystal's structure and ground state.", "r²SCAN leaves the 4f electron of trivalent Ce at the Fermi level, which can make an insulator a metal. A partly filled 4f shell has several states in r²SCAN, and a calculation can end in one that is up to 0.1 eV per atom above the lowest.", "r²SCAN can give a metal moments that are too large, or that the real one lacks, and can choose the wrong order."], "caution": "The crystal's structure or ground state is in some doubt; see the notes after the results.", "structure": {"cell": {"a": 7.024, "b": 4.448, "c": 7.968}, "sites": [["Ce", "4c", 0.0317, 0.25, 0.1954], ["Pd", "4c", 0.2708, 0.25, 0.895], ["Zn", "4c", 0.1551, 0.25, 0.5705]], "relaxed_in": "r²SCAN", "starting_structure": "a calculated one from the Materials Project"}, "ground_state": {"method": "r²SCAN", "program": "dft", "energy_above_hull_meV_per_atom": 0, "magnetic_order": "ferromagnetic", "kind_of_order_is_decided_in_this_method": false}, "notes_on_the_results": {"notes": ["The anisotropy is not settled, since the spins' response to spin–orbit coupling could not be solved.", "The remaining notes are on the crystal's structure and ground state.", "Learned potentials relaxed some other structures of this formula and put them higher, and DFT didn't calculate them, so one may still be lower.", "The magnetic order is undecided, since the lowest states are too close to rank with confidence."]}, "run_times": {"this_calculation": ["r²SCAN single point with force-theorem magnetic anisotropy, stopped by an error (12 atoms, 250 k-points, spin-polarised): 6.3 min on 16 vCPUs (AMD EPYC)."]}}